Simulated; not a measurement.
{"formula": "In2AsP", "space_group": "P-4m2", "property": "shifts of the vibrations at Γ with pressure", "method": {"name": "harmonic modes at Γ, from force constants by displacements in r²SCAN+rVV10, in cells with 2% less and more volume, with the shape and atoms relaxed", "program": "The DFT code, with our own scripts for the modes and their slopes", "known_error": "In our tests on 14 insulators without moments, half of 62 measured slopes, all under 10 cm⁻¹ per GPa, were met within 0.4, and nine in ten within 1.1."}, "notes": ["A Grüneisen parameter is −d ln ν/d ln V, and a slope is that times the frequency over the bulk modulus, both at zero pressure and 0 K.", "In our tests, two codes' Grüneisen parameters differed by up to 0.15 for lines above 170 cm⁻¹, and mostly by up to 0.4 for those from 90 to 150, and none under 90 was compared. For a line near 90 cm⁻¹ that pressure softens fast, they were −5.9 and −4.4.", "Polar modes are taken at their transverse frequencies."], "caution": "The crystal's structure or ground state is in some doubt; see the notes after the results.", "values": {"highest_mode_slope_cm-1_per_GPa": 6.8, "highest_mode_gruneisen_parameter": 1.48, "least_gruneisen_parameter_of_modes_from_50_cm-1": -1.9, "modes": [{"frequency_cm-1": 59, "symmetry": "E", "allowed_in": "Raman and infrared", "gruneisen_parameter": -1.9, "slope_cm-1_per_GPa": -1.7, "kinetic_energy_and_motion": "In 79%"}, {"frequency_cm-1": 175, "symmetry": "A1", "allowed_in": "Raman", "gruneisen_parameter": 1.06, "slope_cm-1_per_GPa": 2.8, "kinetic_energy_and_motion": "In 100%"}, {"frequency_cm-1": 215, "symmetry": "B2", "allowed_in": "Raman and infrared", "gruneisen_parameter": 1.31, "slope_cm-1_per_GPa": 4.3, "kinetic_energy_and_motion": "As 77%, In 23%; stretches In–As"}, {"frequency_cm-1": 220, "symmetry": "E", "allowed_in": "Raman and infrared", "gruneisen_parameter": 1.39, "slope_cm-1_per_GPa": 4.7, "kinetic_energy_and_motion": "As 64%, In 36%; stretches In–As"}, {"frequency_cm-1": 302, "symmetry": "B2", "allowed_in": "Raman and infrared", "gruneisen_parameter": 1.26, "slope_cm-1_per_GPa": 5.8, "kinetic_energy_and_motion": "P 90%; stretches In–P"}, {"frequency_cm-1": 302, "symmetry": "E", "allowed_in": "Raman and infrared", "gruneisen_parameter": 1.48, "slope_cm-1_per_GPa": 6.8, "kinetic_energy_and_motion": "P 83%, In 17%; stretches In–P"}], "bulk_modulus_GPa": 65, "percent_change_of_axes_for_1_percent_of_volume": {"a": 0.34, "c": 0.33}}, "structure": {"cell": {"a": 4.231, "c": 5.98}, "sites": [["In", "2g", 0, 0.5, 0.2578], ["As", "1a", 0, 0, 0], ["P", "1c", 0.5, 0.5, 0.5]], "relaxed_in": "r²SCAN+rVV10", "starting_structure": "a calculated one from the Materials Project"}, "ground_state": {"method": "r²SCAN+rVV10", "program": "dft", "energy_above_hull_meV_per_atom": 5, "magnetic_order": "none"}, "notes_on_the_results": {"notes": ["A separate calculation of its harmonic spectrum, by frozen waves, found no imaginary mode at its own wavevectors.", "The remaining notes are on the crystal's structure and ground state.", "At its size, the gap in r²SCAN+rVV10 is typically 20 to 40% too narrow, by our tests, and can be under half the real one."]}, "run_times": {"this_property": ["r²SCAN+rVV10 relaxation in a fixed cell, 5 runs (4 atoms, 392 k-points): from 8 s (1 step) to 12 s (3 steps) on 4 vCPUs (AMD EPYC), summing to 49 s.", "r²SCAN+rVV10 finite-difference Γ-point phonons with their ground state (4 atoms, 392 k-points): 81 s on 4 vCPUs (AMD EPYC).", "r²SCAN+rVV10 finite-difference Γ-point phonons with their ground state, 3 runs (4 atoms, 1,372 k-points): 60 to 83 s each on 16 vCPUs (AMD EPYC), summing to 3.5 min.", "Together these used 65 vCPU-minutes."]}}